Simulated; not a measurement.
{"formula": "CsLaP4O12", "space_group": "P2_1", "property": "relaxed structure and ground state", "method": {"name": "optB86b-vdW", "program": "VASP 6.6.1", "in_general": "The crystal is relaxed with density functional theory in VASP, a plane-wave PAW code, using optB86b-vdW, a nonlocal van der Waals functional, with spin. DFT starts from a learned potential's guess (PET-MAD or PET-OMat) where that lies near the starting structure, and from the starting structure too where the guess goes far. A few collinear magnetic orders are tried wherever a moment survives, and the relaxation keeps the starting symmetry unless such an order lowers it. All this is at 0 K, for perfectly ordered crystals, without zero-point energy, spin–orbit coupling or a Hubbard U. VASP gives the energies, forces and stresses, and our own optimiser moves the atoms and the cell, with the stress corrected for the finite cutoff."}, "structure": {"cell": {"a": 7.242, "b": 9.318, "c": 8.838, "beta": 99.39}, "sites": [["Cs", "2a", 0.1723, 0.0013, 0.1767], ["La", "2a", 0.2972, 0.8384, 0.6951], ["P", "2a", 0.1453, 0.4657, 0.5453], ["P", "2a", 0.1929, 0.41, 0.2265], ["P", "2a", 0.417, 0.6087, 0.067], ["P", "2a", 0.4377, 0.2337, 0.6305], ["O", "2a", 0.0086, 0.8674, 0.8184], ["O", "2a", 0.0345, 0.8837, 0.4871], ["O", "2a", 0.1469, 0.6044, 0.63], ["O", "2a", 0.2266, 0.4962, 0.3883], ["O", "2a", 0.2259, 0.5378, 0.1101], ["O", "2a", 0.2984, 0.3654, 0.6485], ["O", "2a", 0.3434, 0.2985, 0.2325], ["O", "2a", 0.3368, 0.0945, 0.5943], ["O", "2a", 0.3592, 0.6776, 0.9152], ["O", "2a", 0.4219, 0.7848, 0.4645], ["O", "2a", 0.4244, 0.0032, 0.9113], ["O", "2a", 0.4555, 0.7361, 0.1923]], "relaxed_in": "optB86b-vdW", "starting_structure": "a measured one from the Crystallography Open Database", "before_relaxation": {"space_group": "P2_1", "cell": {"a": 7.218, "b": 9.254, "c": 8.864, "beta": 99.38}, "sites": [["Cs", "2a", 0.174, 0, 0.1749], ["La", "2a", 0.2978, 0.8346, 0.6973], ["P", "2a", 0.1474, 0.459, 0.544], ["P", "2a", 0.1946, 0.411, 0.2282], ["P", "2a", 0.4168, 0.6121, 0.0731], ["P", "2a", 0.4393, 0.2267, 0.6251], ["O", "2a", 0.005, 0.8675, 0.8175], ["O", "2a", 0.0374, 0.8892, 0.489], ["O", "2a", 0.1624, 0.5924, 0.6349], ["O", "2a", 0.2231, 0.4913, 0.3886], ["O", "2a", 0.2305, 0.54, 0.117], ["O", "2a", 0.2875, 0.3465, 0.6333], ["O", "2a", 0.3433, 0.3007, 0.2329], ["O", "2a", 0.3521, 0.0841, 0.5941], ["O", "2a", 0.3567, 0.6851, 0.9257], ["O", "2a", 0.423, 0.7828, 0.4651], ["O", "2a", 0.4263, 0.0062, 0.9106], ["O", "2a", 0.4607, 0.7361, 0.1993]]}}, "values": {"volume_Å3_per_atom": 16.35, "density_g_per_cm3": 3.32, "formation_energy_eV_per_atom": -2.559, "band_gap_eV": 5.26, "least_direct_gap_eV": 5.27, "magnetic_order": "none"}, "measured": ["Measured at an unlisted temperature: a = 7.218 Å, b = 9.254 Å, c = 8.864 Å and β = 99.38° (Sun et al., Acta Crystallographica E, 2004; COD 2203259). The relaxed volume is 0.7% larger. In the measured cell, the relaxed fractional coordinates put every atom within 0.22 Å of its measured place."], "notes_on_the_results": {"notes": ["Relaxed CsLaP₄O₁₂: space group P2_1, 36 atoms in the primitive cell, 16.35 Å³ per atom, 3.32 g/cm³", "Neighbours: Cs has 10 O at 3.04 to 3.79 Å [1 more O at 3.97 Å]. La has 8 O at 2.41 to 2.60 Å. P1, P2, P3 and P4 have 4 O at 1.48 to 1.63 Å. O1 has 1 P at 1.50 Å, 1 La at 2.52 Å and 2 Cs at 3.43 and 3.66 Å. O2, O3, O7 and O11 have 1 P at 1.49 to 1.50 Å, 1 La at 2.46 to 2.60 Å and 1 Cs at 3.04 to 3.26 Å. O4 and O6 have 2 P at 1.61 to 1.62 Å (130 to 140° apart). O5 and O12 have 2 P at 1.62 to 1.63 Å (131 to 132° apart) and 1 Cs at 3.20 to 3.53 Å. O8 and O10 have 1 P at 1.50 Å, 1 La at 2.41 to 2.58 Å and 1 Cs at 3.51 to 3.79 Å. O9 has 1 P at 1.48 Å and 1 La at 2.44 Å. The shortest Cs–P distance is 3.64 Å.", "Formation energy: −2.559 eV per atom, from bcc Cs (space group Im-3m), double hcp La (space group P6_3/mmc), black P (space group Cmce; measured enthalpies usually start from red P or else from white P, which lies higher) and O₂ molecules.", "Magnetism: no moments survive from a start with parallel spins.", "Band gap (optB86b-vdW): 5.26 eV, indirect, from the zone-boundary point k = (0.5, 0, −0.5) to Γ. The least direct gap is 5.27 eV, at Γ. Here k is in the reciprocal axes of the conventional cell."]}, "run_times": {"this_calculation": ["The learned potential PET-MAD, first guess at the structure, which DFT may not use (36 atoms): 20 s on 4 vCPUs (AMD EPYC).", "VASP, optB86b-vdW single point, 2 runs (36 atoms): 2.9 min (12 k-points, spin-polarised, light settings) and 5.5 min (40 k-points) on 32 vCPUs (Intel Xeon).", "The learned potential PET-OMat, finite-difference Hessian to precondition DFT's relaxation (36 atoms): 23 s on 4 vCPUs (Intel Xeon).", "VASP, optB86b-vdW relaxation (36 atoms, 12 k-points, 5 steps): 12 min on 32 vCPUs (AMD EPYC).", "VASP, optB86b-vdW single point with band energies (36 atoms, 16 k-points, bands at 89 k-points): 18 min on 32 vCPUs (Intel Xeon).", "Together these used 20 vCPU-hours."]}}